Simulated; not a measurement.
{"formula": "CuScSnS3", "space_group": "P2_1/m", "property": "Mössbauer parameters", "of": {"nucleus": "119Sn"}, "method": {"name": "r²SCAN", "program": "dft", "known_error": "In our tests its isomer shifts missed 27 measured ones by 0.12 mm/s on average, and its splittings were typically a quarter off, and too large for tin(II)."}, "notes": ["The parameters are for atoms at rest. Velocities are for the γ ray of 23.87 keV. The splitting has the sign of eQVzz, for the excited level's tabulated quadrupole moment Q of −132 mb (Stone, IAEA, INDC(NDS)-0833, 2021).", "The isomer shift is against CaSnO₃ or SnO₂, from the density at the nucleus by a straight line that is fitted to the measured shifts of 27 sites. How well it ranks similar crystals hasn't been tested.", "Spin–orbit coupling is left out, which can move the gradients at and beside Sn. In our tests it moved some heavy elements' by next to nothing, and Bi's in Bi₂Se₃ by over half.", "The remaining notes are on the crystal's structure and ground state.", "r²SCAN puts Cu's and Ag's filled d levels too high, so such a compound's gap is typically 0.6 to 1.1 eV too narrow, and can close."], "caution": "The crystal's structure or ground state is in some doubt; see the notes after the results.", "values": {"sites": {"Sn": {"isomer_shift_mm_per_s": 4.04, "quadrupole_splitting_mm_per_s": -0.26, "Vzz_1e21_V_per_m2": 3.18, "asymmetry": 0.08, "Vzz_axis": "at 59° to its shortest bond (to S)"}}}, "structure": {"cell": {"a": 7.917, "b": 3.778, "c": 8.392, "beta": 104.85}, "sites": [["Cu", "2e", 0.085, 0.25, 0.0871], ["Sc", "2e", 0.6774, 0.25, 0.6667], ["Sn", "2e", 0.2023, 0.25, 0.7315], ["S", "2e", 0.1109, 0.25, 0.3688], ["S", "2e", 0.5574, 0.25, 0.3434], ["S", "2e", 0.7715, 0.25, 0.9791]], "relaxed_in": "r²SCAN", "starting_structure": "a calculated one from the Open Quantum Materials Database"}, "ground_state": {"method": "r²SCAN", "program": "dft", "energy_above_hull_meV_per_atom": 62, "magnetic_order": "none"}, "notes_on_the_results": {"notes": ["By Löwdin's projections, Sn's valence shell holds 1.92 s and 1.50 p electrons, of which the p orbital along the axis of Vzz holds 0.47 electrons, and the two across it 0.51 each on average. These counts move charge from anions to cations, so they compare only between sites with like neighbours, and to about 0.03 electron. In our tests an imbalance of under 0.2 electron followed the gradient poorly. In a few test crystals an s electron was worth about +3.6 mm/s of shift, and a p electron −0.4.", "The remaining notes are on the crystal's structure and ground state.", "The crystal's relaxation moved far from the starting structure."]}, "run_times": {"this_property": ["r²SCAN single point with electric field gradients (12 atoms, 160 k-points): 19 s on 4 vCPUs (Intel Xeon).", "r²SCAN single point (12 atoms, 160 k-points): 27 s on 4 vCPUs (Intel Xeon).", "Together these used 3.1 vCPU-minutes."]}}